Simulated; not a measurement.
{"formula": "CuRu3O12", "space_group": "R3c", "property": "piezoelectric response", "method": {"name": "PBEsol+U (U = 7 eV on Cu and 3.5 eV on Ru), from the Berry phases and stresses of strained cells, the Born charges and the vibrations at Γ, at 0 K", "program": "dft", "known_error": "In our tests of r²SCAN on three crystals like wurtzite, d₃₃ was 2 to 20% from the measured one, and a soft crystal's coefficients, or those whose electrons' and atoms' parts largely cancel, can be much further off; none of those tests was on a magnet or was in PBEsol+U."}, "notes": ["The coefficients are the independent ones of one domain, in Voigt's notation, with x along a and y in the plane of a and b. e is for a held strain, and d for a free crystal. Both change sign in the inverted crystal.", "The remaining notes are on the crystal's structure and ground state.", "r²SCAN binds monovalent Cu in oxides too weakly against divalent Cu and the metal, by about 0.1 eV for each Cu atom in our test against measurement. So it makes Cu₂O unstable against CuO and Cu, though the real one is stable.", "r²SCAN can choose the wrong magnetic order, or give one to a crystal that really has none."], "caution": "Some of these results are doubtful; see the notes after them.", "structure": {"cell": {"a": 8.558, "c": 27.471}, "sites": [["Cu", "6a", 0, 0, 0], ["Ru", "18b", 0.0222, 0.4043, 0.254], ["O", "18b", 0.1158, 0.2298, 0.5386], ["O", "18b", 0.1399, 0.3739, 0.8983], ["O", "18b", 0.1954, 0.4246, 0.2883], ["O", "18b", 0.235, 0.4459, 0.6226]], "relaxed_in": "r²SCAN", "starting_structure": "a calculated one from the Alexandria database"}, "values": {"largest_longitudinal_e_C_per_m2": null, "largest_longitudinal_d_pC_per_N": null, "largest_shear_d_pC_per_N": null, "size_of_hydrostatic_d_pC_per_N": null, "largest_longitudinal_g_mV_m_per_N": null, "largest_thickness_coupling_k2_percent": null, "largest_shear_thickness_coupling_k2_percent": null, "largest_clamped_film_e31f_C_per_m2": null, "largest_harvesting_figure_GPa": null, "e_C_per_m2": null, "d_pC_per_N": null}, "ground_state": {"method": "r²SCAN", "program": "dft", "energy_above_hull_meV_per_atom": 103, "magnetic_order": "ferrimagnetic", "kind_of_order_is_decided_in_this_method": false}, "notes_on_the_results": {"notes": ["Those differ slightly, which adds to the error of any difference between the runs, and can by itself fail a check.", "No reliable coefficients were found. In r²SCAN the gap is under 0.3 eV, so the crystal was relaxed again in PBEsol+U, with a U of 7 eV on Cu and 3.5 eV on Ru. These results are for that crystal, and the structure that is given is the one from which it began. The new cell is 9.4% larger, and its gap on the k-mesh is 0.10 eV. With the atoms free, the lowest eigenvalue of the elastic constants, which counts a shear's constant twice, is −0.9 GPa. That rests on the vibration at 15 cm⁻¹, a small error in which would change it greatly, so the calculation can't tell whether the crystal is mechanically stable. The lowest eigenvalue belongs to a strain in the proportions ε₅ = 0.9, ε₆ = 1, with x along a and y in the plane of a and b. What the strained cells gave in PBEsol+U follows. Those numbers are for a cell that is held in this shape, and don't count as results. Elastic constants, with the atoms free and no field: C₁₁ = 9.2, C₁₂ = 6.1, C₁₃ = 12.1, C₃₃ = 24.8, C₄₄ = 2.2 and C₁₄ = −2.3 GPa. Piezoelectric stress coefficients, with x along a and y in the plane of a and b: e₁₅ = 0.41, e₂₂ = 0.25, e₃₁ = 0.10 and e₃₃ = 0.12 C/m². In PBEsol+U the least direct gap is only 0.10 eV, under our limit of 0.3 eV, below which the response to a field may not be converged.", "A run warned that its k-mesh is coarse for the Berry phase, since the states at two neighbouring points overlap by only 0.78. So e and the figures that follow from it may be off, by an amount that we haven't tested.", "The remaining notes are on the crystal's structure and ground state.", "The magnetic order is undecided, since the lowest states are too close to rank with confidence.", "In r²SCAN, a gap as narrow as this crystal's is often half the real one, or less."]}, "run_times": {"this_property": ["PBEsol+U single point (32 atoms, 25 k-points, spin-polarised): 16 s on 4 vCPUs (AMD EPYC).", "PBEsol+U single point, 2 runs (32 atoms, spin-polarised): 28 s (108 k-points) and 30 s (128 k-points) on 16 vCPUs (AMD EPYC).", "PBEsol+U relaxation (32 atoms, 108 k-points, spin-polarised, 10 steps): 1.8 min on 16 vCPUs (AMD EPYC).", "PBEsol+U single point with band energies, 2 runs (32 atoms, 108 k-points, spin-polarised): 41 s (bands at 11 k-points) and 52 s (bands at 28 k-points) on 16 vCPUs (AMD EPYC).", "PBEsol+U DFPT Γ-point phonons, permittivity and Born charges with their ground state (32 atoms, 108 k-points, further k-points of its own for the field's response, spin-polarised): 13 min on 32 vCPUs (AMD EPYC).", "PBEsol+U single point with Berry-phase polarisation, 3 runs (32 atoms, 5×5×5 k-mesh, spin-polarised): 39 to 69 s each on 16 vCPUs (AMD EPYC), summing to 3.0 min.", "PBEsol+U single point with Berry-phase polarisation, 2 runs (32 atoms, 5×5×5 k-mesh, spin-polarised): 7.2 min each on 16 vCPUs (AMD EPYC).", "Together these used 12 vCPU-hours."]}}